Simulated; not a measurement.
{"formula": "BiPd3O6", "space_group": "Cmmm", "property": "orbital make-up of the electronic states", "method": {"name": "r²SCAN, with Löwdin's projections of the states", "program": "our DFT code", "known_error": "In our tests on 61 crystals, our DFT code and VASP agreed within 0.05 eV on a centre and 1 point on a share nine times in ten, but another choice of orbitals often changes a share by 10 to 60% of itself, and typically moves a centre by 0.1 eV, or by 0.3 for an early metal's d and 0.7 for a metal's p."}, "notes": ["Our DFT code projects the states on free atoms' orbitals, made orthogonal by Löwdin's method, and our own script averages over energy, so counts and shares are approximate.", "A shell's centre is the mean energy of the middle 80% of its filled states, over all its element's atoms, and its marks are the means around their 10% and 90% points. Its count includes its share of the bonds, so a formally empty shell has one too.", "What a shell has below the lowest energy that is counted, as in the 2s bands of N, O and F, is left out, so its count can be short.", "Energies are from the Fermi level, and states are counted down to −12 eV, or −17 for Bi 6s. A shell may have gaps between its marks, so its centre is a mean and needn't be a level. Weight in a distant band can pull a mark far out, and the centre too.", "Densities of states are of both spins, and are converged to about 5%, except beside narrow peaks and in dips. Those at the Fermi level are averaged over about 0.1 eV, so beside a steep edge they take in its tail.", "The rest of the states lies in shells that aren't named, such as most elements' outer s, or in no orbital, as between the atoms. Most metals' empty p shells aren't projected on, so their neighbours' counts and shares take in part of that weight.", "These states are calculated without spin–orbit coupling, which would split Bi 6p."], "structure": {"cell": {"a": 7.197, "b": 10.271, "c": 3.352}, "sites": [["Bi", "2a", 0, 0, 0], ["Pd", "2b", 0.5, 0, 0], ["Pd", "4f", 0.25, 0.25, 0.5], ["O", "4j", 0, 0.165, 0.5], ["O", "8p", 0.2029, 0.369, 0]], "relaxed_in": "r²SCAN", "starting_structure": "a calculated one from the Alexandria database"}, "values": {"filled_shells": {"Bi 6s": {"electrons_per_atom": 1.8, "centre_eV": -9.55, "lower_mark_eV": -11.1, "upper_mark_eV": -2.1}, "Bi 6p": {"electrons_per_atom": 1.3, "centre_eV": -4.9, "lower_mark_eV": -7.5, "upper_mark_eV": -1.7}, "Pd 4d": {"electrons_per_atom": 8.2, "centre_eV": -3.65, "lower_mark_eV": -6.9, "upper_mark_eV": -1.4}, "O 2p": {"electrons_per_atom": 4.9, "centre_eV": -4.58, "lower_mark_eV": -7.2, "upper_mark_eV": -1.7}}, "states_at_the_fermi_level_per_eV_per_atom": 0.24, "mean_states_per_eV_per_atom_in_ranges_from_the_fermi_level": {"−1.5 to 0 eV": 0.31, "−0.3 to 0 eV": 0.26, "0 to 0.3 eV": 0.4, "0 to 1.5 eV": 0.41}, "shares_at_the_fermi_level_percent": {"Pd 4d": 49, "O 2p": 37, "Bi 6p": 4, "Bi 6s": 1, "the rest": 9}, "states_at_the_fermi_level_per_eV_per_atom_of_its_element": {"Bi 6s": 0.032, "Bi 6p": 0.085, "Pd 4d": 0.39, "O 2p": 0.15}}, "ground_state": {"method": "r²SCAN", "program": "our DFT code", "energy_above_hull_meV_per_atom": 35, "magnetic_order": "none"}, "notes_on_the_results": {"notes": ["Within 1.5 eV of the Fermi level the density of states, per eV and atom and averaged over about 0.1 eV, is highest (0.70) at the lower end of that range. Within 1.5 eV of the Fermi level it is lowest (0.11) at −1.20 eV."]}, "run_times": {"this_property": ["Our DFT code, r²SCAN single point with density of states (10 atoms, 396 k-points, 2,420-point k-mesh for the density of states): 19 s on 16 vCPUs (Intel Xeon)."]}}